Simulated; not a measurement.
{"formula": "Zr3Pd4Cu2", "space_group": "C2/m", "property": "optical response and colour of a metal", "method": {"name": "r²SCAN", "program": "dft", "known_error": "In our tests on 21 metals, its reflectance near 633 nm missed the measured one by 4 percentage points in the median, but by 19 to 28 in copper, TiN and AuAl₂, and in an earlier test by 38 in VN."}, "notes": ["The spectrum is that of independent particles, without local fields or spin–orbit coupling. The free electrons' damping isn't calculated, but taken as 0.1 eV. The transitions between bands are smeared by 0.1 eV, and their lifetimes, which would smooth peaks and dips, are left out.", "A reflectance is a flat surface's at normal incidence, and the colour is that of its mirror reflection in daylight. They and ε are means over polarisations. The film is free-standing and has that mean ε, and the sunlight is AM1.5G. The sphere is far smaller than the wavelength, and a value for a range is a mean over photon energy.", "r²SCAN puts the filled d bands of Cu too high, so any transitions from them begin too low, in a true metal by some tenths of an eV.", "The lowest plasmon is taken as the first energy at which ε₁ rises through zero with an ε₂ under 2, or under 5 if that zero is sharp. The strongest peak of energy loss can lie far higher. Over 8 eV ε₁ often grazes zero, so the plasmon can be many eV wide, and another zero could have counted. Its energy hasn't been tested against measurement."], "values": {"unscreened_plasma_energy_of_free_electrons_eV": 3.19, "least_unscreened_plasma_energy_over_polarisations_eV": 2.49, "polarisation_of_plasmon_and_onset": "in the direction in which the crystal conducts best", "lowest_plasmon_eV": 11.56, "interband_onset_eV": null, "reflectance_percent": {"450 nm": 48, "550 nm": 48, "633 nm": 48, "650 nm": 47}, "permittivity_at_633_nm": {"ε1": 9.4, "ε2": 19}, "interband_ε2": {"0.5 eV": 34, "0.75 eV": 28, "1 eV": 25, "1.25 eV": 22, "1.5 eV": 16, "2 eV": 19, "3 eV": 16, "5 eV": 13}, "colour_CIELAB": {"L*": 75, "a*": 0, "b*": 0, "C*": 0}, "sunlight_absorbed_by_an_opaque_piece_percent": 50, "daylight_through_a_10_nm_film_percent": 24, "width_of_hyperbolic_range_eV": 0.0, "absorption_of_a_small_sphere_in_water_um2_per_um3": {"400 to 700 nm": 11, "700 to 1350 nm": 5.4}, "mean_interband_ε2_from_800_to_2500_nm": 24}, "structure": {"cell": {"a": 13.315, "b": 3.473, "c": 6.973, "beta": 112.27}, "sites": [["Zr", "2a", 0, 0, 0], ["Zr", "4i", 0.1348, 0, 0.6634], ["Pd", "4i", 0.2045, 0, 0.3197], ["Pd", "4i", 0.4738, 0, 0.6791], ["Cu", "4i", 0.3254, 0, 0.0011]], "relaxed_in": "r²SCAN", "starting_structure": "a calculated one from the Alexandria database"}, "ground_state": {"method": "r²SCAN", "program": "dft", "energy_above_hull_meV_per_atom": 31, "magnetic_order": "none"}, "notes_on_the_results": {"notes": ["The free electrons' plasma energy is 3.19 eV (3.9 along b, 3.0 at 7° from c and 2.5 nearly perpendicular to the bc plane). The plasmon is given for light polarised in the direction in which the crystal conducts best. That polarisation's ε₁ first rises through zero at 1.38 eV, but with an ε₂ of 16 that is too damped to count as a plasmon. The lowest zero that is sharp, or has little loss, is the plasmon at 11.56 eV.", "For light polarised in the direction in which the crystal conducts best, the ε₂ of the transitions between bands is already over 1 at 0.3 eV, the lowest energy that is looked at, so no onset is given. A clear window, in which it stays under 1 just above the plasmon, is looked for only where the plasmon lies under 5 eV.", "At 633 nm, depending on the polarisation, the reflectance runs from 46 to 50%, a contrast of 4 points.", "The absorption of a small sphere of it in water has no strong, clear peak between 0.5 and 5 eV, but rises to 43 μm² per μm³ by 5 eV. The sphere's plasmon needs ε₁ near −3.5 and a small ε₂.", "From 0.50 eV to 1.37 eV, ε₁ is negative for one polarisation and positive for another, and that is the widest of several such stretches. But to count as hyperbolic it has to be larger in size than ε₂ in both, and no such range is 0.05 eV wide. Within that stretch it comes nearest at 0.64 eV, where ε is −16 + 45i along b and 9.2 + 25i at 35° from a."]}, "run_times": {"this_property": ["r²SCAN single point with independent-particle optics (9 atoms, 450 k-points, 155 bands, k·p interpolation between the k-points): 5.6 min on 4 vCPUs (Intel Xeon)."]}}